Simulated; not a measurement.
{"formula": "Zr6IrBi2", "space_group": "P-62m", "property": "electric field gradients and quadrupole couplings", "method": {"name": "r²SCAN", "program": "dft", "known_error": "These runs use's own PAW data, which differ from the ground state's."}, "notes": ["Spin–orbit coupling is left out, which can move the gradients at and beside Ir and Bi. In our tests it moved some heavy elements' by next to nothing, and Bi's in Bi₂Se₃ by over half."], "caution": "Some of these results are doubtful; see the notes after them.", "structure": {"cell": {"a": 7.981, "c": 3.693}, "sites": [["Zr", "3f", 0.3986, 0, 0], ["Zr", "3g", 0.7549, 0, 0.5], ["Ir", "1a", 0, 0, 0], ["Bi", "2d", "1/3", "2/3", 0.5]], "relaxed_in": "r²SCAN", "starting_structure": "a calculated one from the Open Quantum Materials Database"}, "values": {"sites": {"Zr1": {"Vzz_1e21_V_per_m2": 6.26, "asymmetry": 0.73, "isotope": "91Zr", "quadrupole_coupling_size_MHz": 26.6, "highest_NQR_line_MHz": 7.37}, "Zr2": {"Vzz_1e21_V_per_m2": -6.3, "asymmetry": 0.5, "isotope": "91Zr", "quadrupole_coupling_size_MHz": 26.8, "highest_NQR_line_MHz": 7.7}, "Ir": {"Vzz_1e21_V_per_m2": 42.1, "asymmetry": 0.0, "isotope": "191Ir", "quadrupole_coupling_size_MHz": 830, "highest_NQR_line_MHz": 415}, "Bi": {"Vzz_1e21_V_per_m2": 1.83, "asymmetry": 0.0, "Vzz_axis": "along c", "isotope": "209Bi", "quadrupole_coupling_size_MHz": 18.6, "highest_NQR_line_MHz": 3.1}}}, "ground_state": {"method": "r²SCAN", "program": "dft", "energy_above_hull_meV_per_atom": 0, "magnetic_order": "none"}, "notes_on_the_results": {"notes": ["The gradients are for atoms at rest. Vzz is the tensor's principal value of largest size. A coupling is the size of eQVzz/h, for the isotope's tabulated quadrupole moment Q (Stone, IAEA, INDC(NDS)-0833, 2021, and for Bi arXiv:2503.19488). A site's number counts its element's sites in the structure's order.", "By Löwdin's projections in the DFT code, Bi's p orbital along the axis of Vzz holds 1.22 electrons, and the two across it 1.26 each on average. These counts move charge from anions to cations, so they compare only between sites with like neighbours, and to about 0.03 electron. In our tests an imbalance of under 0.2 electron followed the gradient poorly.", "The gradient at Ir is less sure than the known error says.", "At Zr1, Zr2 and Ir, a coarser mesh of k-points may change the gradient by up to a quarter, or by 0.04 × 10²¹ V/m² where it is small."]}, "run_times": {"this_property": ["r²SCAN single point with electric field gradients (9 atoms, 2,662 k-points): 3.3 min on 4 vCPUs (Intel Xeon).", "r²SCAN single point with electric field gradients on a coarser k-mesh as a check (9 atoms, 1,088 k-points): 38 s on 4 vCPUs (Intel Xeon).", "r²SCAN single point (9 atoms, 637 k-points): 44 s on 4 vCPUs (AMD EPYC).", "Together these used 19 vCPU-minutes."]}}